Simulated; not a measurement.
{"formula": "AcBrClF", "space_group": "R3m", "property": "band gap", "method": {"name": "HSE06, without phonons or spin–orbit coupling, but for the values that name the coupling", "program": "dft"}, "notes": ["The change that spin–orbit coupling makes to the gap is from HSE06 made self-consistent with it.", "Coordinates of k are in the reciprocal axes of the conventional cell."], "values": {"band_gap_eV": 5.72, "gap_type": "indirect", "valence_top_at": "Γ", "conduction_bottom_at": "zone-boundary point k = (0, 0, 1.5)", "least_direct_gap_eV": 5.92, "least_direct_gap_at": "Γ", "band_gap_with_spin_orbit_eV": 5.61, "least_direct_gap_with_spin_orbit_eV": 5.81}, "structure": {"cell": {"a": 4.347, "c": 19.755}, "sites": [["Ac", "3a", 0, 0, 0], ["Br", "3a", 0, 0, 0.231], ["Cl", "3a", 0, 0, 0.4215], ["F", "3a", 0, 0, 0.6664]], "relaxed_in": "r²SCAN+rVV10", "starting_structure": "a calculated one from the Alexandria database"}, "ground_state": {"method": "r²SCAN+rVV10", "program": "dft", "energy_above_hull_meV_per_atom": 30, "band_gap_eV": 4.99, "band_gap_with_spin_orbit_eV": 4.9, "magnetic_order": "none"}, "notes_on_the_results": {"on_the_method": {"known_error": "In our tests on ten ionic halides to which it gave 4 to 6 eV, HSE06 was 1.1 to 2.6 eV narrower than the measured band gap."}}, "run_times": {"this_property": ["HSE06 single point with band energies (4 atoms, 49 k-points, bands at 1 k-point): 6 s on 16 vCPUs (AMD EPYC).", "HSE06 single point (4 atoms, 32 k-points): 4 s on 16 vCPUs (AMD EPYC).", "HSE06+SOC single point (4 atoms, 32 k-points): 44 s on 16 vCPUs (AMD EPYC).", "Together these used 14 vCPU-minutes."]}}